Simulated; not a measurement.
{"step": "CH3C(N)CHO* → CH3C(CH)N* + O*", "face": "Cu(111)", "about": "Part of a network of reactions for the thermal atomic layer deposition of Cu on itself. The slab was cut from the crystal at rev-vdW-DF2's lattice (a = 3.608 Å), and is 6.2 Å thick, with its lowest 50% of atoms held. In rev-vdW-DF2's tests of this slab with Cl, CO and an adatom, a finer k-mesh than the energies' moved an energy of adsorption by up to 0.02 eV (1.4%), a wider cell (where the site was the same) by 0.03 eV (2.2%), and more held layers by 0.04 eV (3.0%), where the percentages are of those energies' mean size.", "method": "Plane-wave PAW DFT in our DFT code. rev-vdW-DF2 made the structures and vibrations, from starts that learned potentials proposed, and r²SCAN+rVV10, optB88-vdW and RPBE are single points on those structures. optB88-vdW is close kin to rev-vdW-DF2, so their agreement shows little, and RPBE has no dispersion, so it binds large fragments too weakly. A star marks what is adsorbed. Each fragment is alone in its cell on a clean face, where a film that grows is crowded and rough. Energies are electronic, with no zero-point energy unless they say so. The slab is Cu64, with its lowest 32 atoms held, in a cell of 0.90 nm² by 25 Å, with a dipole correction. Its k-mesh is 2×2 shifted for structures and 4×4 shifted for energies, which are extrapolated from a Gaussian smearing of 0.2 eV. Each energy had a search for lower electronic states. rev-vdW-DF2's also tested for a magnet, and the other methods have spin only where it found one. Wavenumbers are with the slab held still, so by the reduced mass the stretch of a bond to one of its atoms is too low, by up to about half where that atom is much the lighter. Reactants and products are each at their lowest found, and apart, from runs that aren't among those timed here. Atoms count as bonded within 1.22 times the sum of their covalent radii plus 0.1 Å, and hollows of different stacking aren't told apart.", "search": "The learned potential PET-MAD began 18 scans and 40 guesses with the bonds half made, and refined the lowest, which it also tried at 24 other places. Another learned potential climbed from 32 copies of the lowest tops. DFT tried 3 of the lowest paths, and a lower one may exist. Moves between sites and conformers are taken to be faster than the step. One calculator jumped between all these structures, which is the likely cause of any warning on its trajectory's energy.", "known_errors": ["Against 15 barriers of small molecules on Ru, Rh, Ir and NiAl, derived from measurements (three are those of functionals that match molecular beams, one of them RPBE), the mean absolute error was 0.41 eV (46% of the mean size) in rev-vdW-DF2, 0.50 (55%) in r²SCAN+rVV10, 0.35 (39%) in optB88-vdW and 0.16 (18%) in RPBE. On average rev-vdW-DF2 put the 7 from the gas 0.56 eV (77%) too low, the 5 splittings on the surface 0.29 eV (31%) too low and the 3 recombinations 0.28 eV (22%) too high. In rev-vdW-DF2, 29 differences between them of over 0.2 eV (0.87 on average) were 58% off, and 86% had the right sign. So rev-vdW-DF2 missed our pass mark (0.2 eV and 25%, with differences under 50% off and 85% right in sign). RPBE met it. Trends between faces are barely tested. No measured case had a halogen, a precursor or a large ligand, or was on Mo or a silicide.", "A random 162 steps were searched again on PET-MAD alone, about three times as hard and from another seed. In rev-vdW-DF2 its top was over 0.1 eV lower (about 14% of a typical barrier) in 24, and that much higher in 11. Only 10 of the lower ones were converged saddles that lead to the products, and those were at most 0.5 eV lower.", "As a test of the program alone, VASP made r²SCAN+rVV10 single points on the same structures for 1099 steps of smaller fragments without spin. Its barriers differed from our DFT code's by a mean 0.004 eV (0.6% of their mean size), and by at most 0.03."], "outcome": "The top is a saddle that was converged on DFT's forces, with a negative curvature along its mode. DFT relaxations from its two sides gave the structures before and after it. Those could stop at 0.05 eV/Å, so either may be a shelf and no true minimum.", "top_above_the_reactants_eV": {"rev-vdW-DF2": 2.05, "r²SCAN+rVV10": 1.93, "optB88-vdW": 2.08, "RPBE": 2.3, "range": "0.37 eV, 18% of their mean size (0.15 eV without RPBE)"}, "reaction_energy_eV": {"rev-vdW-DF2": 0.99, "r²SCAN+rVV10": 0.64, "optB88-vdW": 1.05, "RPBE": 1.31, "range": "0.67 eV, 67% of their mean size (0.41 eV without RPBE)", "signs": "agree"}, "rates": {"about": "By transition-state theory, at kT/h over the highest in free energy of the top and the two sides, with no tunnelling, diffusion or count of equivalent paths. Where two fragments meet, a constant is per site, and is to be multiplied by both coverages. The adsorbate's atoms vibrate harmonically on a rigid slab, with imaginary modes and those under 50 cm⁻¹ raised to that, which understates the entropy of what is loosely bound.", "°C": [200, 300, 400], "forward": {"rev-vdW-DF2_zero_point_change_to_the_top_eV": -0.08, "rev-vdW-DF2_prefactor_over_the_top_at_300_°C_per_s": "2.9e+12", "log10_rate_constant_per_s": {"rev-vdW-DF2": [-8.5, -4.8, -2.2], "r²SCAN+rVV10": [-7.3, -3.8, -1.3], "optB88-vdW": [-8.9, -5.1, -2.5], "RPBE": [-11.2, -7.0, -4.1], "range": [3.9, 3.2, 2.8], "range_without_RPBE": [1.6, 1.3, 1.2]}}, "backward": {"rev-vdW-DF2_zero_point_change_to_the_top_eV": -0.02, "rev-vdW-DF2_prefactor_over_the_top_at_300_°C_per_s": "1.0e+13", "log10_rate_constant_per_s": {"rev-vdW-DF2": [1.9, 3.9, 5.3], "r²SCAN+rVV10": [-0.5, 1.9, 3.6], "optB88-vdW": [2.2, 4.1, 5.5], "RPBE": [2.7, 4.6, 5.8], "range": [3.2, 2.7, 2.2], "range_without_RPBE": [2.7, 2.2, 1.9]}}}, "in_rev-vdW-DF2": {"apart": {"CH3C(N)CHO*": "N to 3 Cu; O to 1 Cu", "CH3C(CH)N*": "C to 3 Cu; C to 1 Cu; N to 3 Cu", "O*": "O to 3 Cu"}, "along_the_path": {"before": {"eV_against_the_top_on_the_structures_mesh": -2.07, "parting_C7–O9_Å": 1.26, "bonded": "N to 3 Cu; O to 1 Cu"}, "top": {"eV_against_the_top_on_the_structures_mesh": 0.0, "parting_C7–O9_Å": 2.03, "bonded": "C to 1 Cu (×2); N to 3 Cu; O to 3 Cu"}, "after": {"eV_against_the_top_on_the_structures_mesh": -0.88, "parting_C7–O9_Å": 3.61, "bonded": "C to 1 Cu; N to 3 Cu; C to 3 Cu; O to 3 Cu"}}, "at_the_top": {"bonds_to_the_slab_Å": {"C5–Cu(s)": [2.35], "N6–Cu(s)": [1.91, 1.95, 2.1], "C7–Cu(s)": [1.93], "O9–Cu(s)": [1.94, 1.95, 2.04]}, "own_bonds_Å": {"C1–H2": 1.1, "C1–H3": 1.1, "C1–H4": 1.1, "C1–C5": 1.51, "C5–N6": 1.34, "C5–C7": 1.43, "C7–H8": 1.09}, "bader_charge_e": -1.49, "bader_charges_e": {"C1": 0.02, "H2": 0.03, "H3": 0.01, "H4": 0.03, "C5": 0.5, "N6": -1.16, "C7": -0.14, "H8": 0.07, "O9": -0.86}, "work_function_eV": {"clean": 5.02, "with_it": 4.49}, "d_band_centre_of_the_bonded_atoms_when_clean_eV": -2.44, "largest_move_of_a_slab_atom_Å": 0.23, "wavenumbers_cm-1": "355i 57 110 142 218 228 286 314 338 388 506 552 618 786 876 961 986 1070 1207 1310 1340 1418 1424 2939 3005 3033 3078", "structure_Å": "C1 0.00 0.00 3.49; H2 0.84 0.04 4.20; H3 -0.76 -0.69 3.90; H4 -0.43 1.01 3.41; C5 0.51 -0.45 2.15; N6 1.03 0.45 1.30; C7 0.39 -1.83 1.78; H8 0.07 -2.56 2.53; O9 2.04 -2.90 1.30; Cu(s) -0.53 -0.18 0.05; Cu(s) 2.21 -0.14 -0.08; Cu(s) 0.82 2.06 0.23; Cu(s) 0.71 -2.40 -0.04; Cu(s) 2.09 -4.58 0.14; Cu(s) 3.46 -2.33 0.10"}}, "run_times": ["a search for a fragment's poses with the learned potential PET-MAD (73 atoms): 684 s on 16 vCPUs (AMD EPYC).", "a search for a step's saddles with the learned potential PET-MAD (73 atoms): 1,031 s on 16 vCPUs (AMD EPYC).", "rev-vdW-DF2 search for a saddle and its ends in our DFT code, with the learned potential PET-MAD choosing the steps (73 atoms): 837 s on 16 vCPUs (AMD EPYC).", "rev-vdW-DF2 relaxation of a slab in our DFT code (64 atoms): 33 s on 16 vCPUs (AMD EPYC).", "rev-vdW-DF2 single point on a slab in our DFT code, with a search for lower electronic states, 3 runs (64 to 73 atoms): 22 to 346 s each on 16 vCPUs (AMD EPYC).", "r²SCAN+rVV10 single point on a slab in our DFT code, with a search for lower electronic states, 2 runs (64 to 73 atoms): 210 to 1,193 s each on 16 vCPUs (AMD EPYC, Intel Xeon).", "optB88-vdW single point on a slab in our DFT code, with a search for lower electronic states, 2 runs (64 to 73 atoms): 73 to 175 s each on 16 vCPUs (Intel Xeon).", "RPBE single point on a slab in our DFT code, with a search for lower electronic states, 2 runs (64 to 73 atoms): 50 to 82 s each on 16 vCPUs (AMD EPYC, Intel Xeon).", "searches for saddles and their ends with a learned potential, and not DFT (73 atoms): 27 s on one shared H100.", "rev-vdW-DF2 force constants of an adsorbate by finite differences in our DFT code, 2 runs (73 atoms): 326 to 593 s each on 16 vCPUs (AMD EPYC)."]}